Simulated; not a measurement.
{"formula": "Ba6Pd3Au", "space_group": "P2_1/m", "property": "relaxed structure and formation energy", "method": {"name": "r²SCAN", "program": "dft", "known_error": "On alloys and other crystals with few anions or none in our tests, it missed measured formation enthalpies by 0.05 eV per atom and volumes by 1.5% on average. Its competing phases and elements may have used any of our builds. Put on one zero, their energies agreed within 0.13 meV per atom in nine of ten, but about one magnetic run in fifty ended in another state."}, "notes": ["A learned potential took the relaxation's first steps, and DFT finished it. No distortion of lower symmetry was looked for, except any that an order of spins or orbitals brings, so the crystal may be unstable against one.", "The values with spin–orbit coupling rest on a further run, with no atom moved. All the others leave it out.", "The hull is built from a list of measured and predicted phases of these elements, in the same method. Most of those were relaxed by a learned potential and then loosely by DFT, which in a few left the potential's cell as it was.", "In our tests the cohesive energies of 22 transition metals missed by 0.4 eV per atom on average, and a compound carries its elements' errors in proportion.", "The states at the Fermi level are averaged over about 0.1 eV.", "A label such as Ba1 counts that element's sites, in the structure's order.", "The formation energy is relative to bcc Ba, fcc Pd (ferromagnetic in r²SCAN, unlike the real metal; the moments lower that metal by about 10 meV per Pd atom) and fcc Au.", "Our list of phases has no other structure of this formula, so none was compared."], "structure": {"cell": {"a": 13.239, "b": 4.632, "c": 13.379, "beta": 109.65}, "sites": [["Ba", "2e", 0.0415, 0.25, 0.3938], ["Ba", "2e", 0.1054, 0.25, 0.9389], ["Ba", "2e", 0.3851, 0.25, 0.5407], ["Ba", "2e", 0.573, 0.25, 0.9048], ["Ba", "2e", 0.7114, 0.25, 0.246], ["Ba", "2e", 0.7683, 0.25, 0.736], ["Pd", "2e", 0.0609, 0.25, 0.165], ["Pd", "2e", 0.3427, 0.25, 0.9209], ["Pd", "2e", 0.7986, 0.25, 0.5031], ["Au", "2e", 0.4485, 0.25, 0.303]], "relaxed_in": "r²SCAN", "before_relaxation": {"source": "a calculated one from the Alexandria database", "space_group": "P2_1/m", "cell": {"a": 13.344, "b": 4.672, "c": 13.53, "beta": 109.58}, "sites": [["Ba", "2e", 0.0363, 0.25, 0.391], ["Ba", "2e", 0.1073, 0.25, 0.9411], ["Ba", "2e", 0.3829, 0.25, 0.5388], ["Ba", "2e", 0.5735, 0.25, 0.9046], ["Ba", "2e", 0.7078, 0.25, 0.2452], ["Ba", "2e", 0.7691, 0.25, 0.7345], ["Pd", "2e", 0.0605, 0.25, 0.1647], ["Pd", "2e", 0.3432, 0.25, 0.9218], ["Pd", "2e", 0.802, 0.25, 0.5022], ["Au", "2e", 0.4494, 0.25, 0.3027]]}}, "values": {"formation_energy_eV_per_atom": -0.521, "energy_above_hull_meV_per_atom": 28, "cohesive_energy_eV_per_atom": 3.32, "band_gap_eV": 0.0, "states_at_fermi_level_per_eV_per_atom": 0.64, "unenhanced_sommerfeld_coefficient_mJ_per_K2_per_mol_of_atoms": 1.5, "density_g_per_cm3": 5.76, "volume_Å3_per_atom": 38.63, "magnetic_order": "none", "formation_energy_with_spin_orbit_eV_per_atom": -0.515, "band_gap_with_spin_orbit_eV": 0.0, "states_at_fermi_level_with_spin_orbit_per_eV_per_atom": 0.64, "dimensions_of_bonding": 3, "is_polar": false, "nearest_neighbours_Å": {"Ba–Pd": 3.13, "Ba–Au": 3.39}, "neighbours": {"Ba1": "4 Pd (2 at 3.13, 1 at 3.16 and 1 at 3.96 Å)", "Ba2": "4 Pd (2 at 3.18, 1 at 3.23 and 1 at 3.27 Å)", "Ba3": "2 Pd at 3.27 Å, 3 Au (2 at 3.39 and 1 at 3.55 Å) and 7 Ba at 4.19 to 4.31 Å", "Ba4": "3 Pd (1 at 3.13 and 2 at 3.21 Å), 2 Au at 3.56 Å and 1 Ba at 3.97 Å", "Ba5": "3 Pd (2 at 3.13 and 1 at 3.24 Å), 1 Au at 3.80 Å and 6 Ba at 4.15 to 4.31 Å", "Ba6": "3 Pd (2 at 3.20 and 1 at 3.27 Å), 2 Au at 3.59 Å and 1 Ba at 3.97 Å", "Pd1 and Pd2": "6 Ba at 3.13 to 3.27 Å [octahedron, angles 83 to 99°]", "Pd3": "7 Ba (6 at 3.13 to 3.27 and 1 at 3.96 Å)", "Au": "8 Ba at 3.39 to 3.80 Å"}, "lowest_mixture_of_other_formulas": [{"formula": "Ba2Pd", "space_group": "R3m", "share_of_atoms": 0.6, "formation_energy_eV_per_atom": -0.452, "structure_is_from": "OQMD"}, {"formula": "Ba2PdAu", "space_group": "P2_1/m", "share_of_atoms": 0.4, "formation_energy_eV_per_atom": -0.693, "structure_is_from": "OQMD"}], "energy_above_that_mixture_meV_per_atom": 28}, "notes_on_the_results": {"notes": ["The relaxed crystal is itself among the listed phases, one from Alexandria.", "No lower state came from starting with parallel or opposed spins."]}, "run_times": {"relaxation_and_ground_state": ["The learned potential PET-MAD, first guess at the structure, which DFT may not use (20 atoms): 11 s on 4 vCPUs (AMD EPYC).", "r²SCAN single point, 13 runs (20 atoms): from 19 s (48 k-points, light settings) to 90 s (48 k-points, spin-polarised, light settings) on 16 vCPUs, summing to 10 min.", "r²SCAN relaxation, 2 runs (20 atoms): 42 s (120 k-points, 2 steps) and 68 s (56 k-points, 6 steps) on 16 vCPUs (Intel Xeon).", "r²SCAN single point with band energies (20 atoms, 60 k-points, bands at 116 k-points): 63 s on 16 vCPUs (Intel Xeon).", "r²SCAN single point with density of states (20 atoms, 36 k-points, 288-point k-mesh for the density of states): 86 s on 16 vCPUs (Intel Xeon).", "r²SCAN+SOC single point with density of states (20 atoms, 36 k-points, 288-point k-mesh for the density of states): 3.1 min on 16 vCPUs (Intel Xeon).", "Together these used 4.6 vCPU-hours."]}}